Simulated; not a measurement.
{"formula": "BiSeI", "space_group": "Pnma", "property": "the gap in a hybrid whose exact exchange follows the crystal's screening at every distance", "method": {"name": "a range-separated dielectric-dependent hybrid, starting from the crystal as relaxed in r²SCAN+rVV10", "program": "dft", "run_in": "DD-RSH-CAM with spin–orbit coupling", "in_general": "DD-RSH-CAM (Chen et al., 2018, Phys. Rev. Materials 2, 073803) has full exact exchange at short range, and at long range a share 1/ε∞, by r²SCAN. Elements beyond Ni bring spin–orbit coupling, except beside some lanthanides. Zero-point motion is omitted. On 37 semiconductors without O or Cu, at measured cells, its mean error was 0.16 eV, and plain HSE06's 0.22. Many oxides' gaps are 0.5 to 1 eV too wide. The DFT code gives the permittivity, the screening and the levels. Our own scripts fit the range, and find the band edges, taking levels between the k-mesh's points from a like hybrid of shorter range."}, "caution": "Some of these results are doubtful; see the notes after them.", "structure": {"cell": {"a": 8.795, "b": 4.226, "c": 10.663}, "sites": [["Bi", "4c", 0.1256, 0.25, 0.1285], ["Se", "4c", 0.3313, 0.25, 0.4511], ["I", "4c", 0.0152, 0.25, 0.6735]], "relaxed_in": "r²SCAN+rVV10", "starting_structure": "a measured one from the Crystallography Open Database"}, "values": {"band_gap_by_DD-RSH-CAM_in_eV": 1.61, "excess_of_the_least_direct_gap_over_the_band_gap_by_DD-RSH-CAM_in_eV": 0.03, "electronic_permittivity_by_r²SCAN": 9.25, "inverse_range_of_the_screening_in_Å⁻¹": 1.17}, "notes_on_the_results": {"notes": ["The DFT code calculated the crystal as relaxed in r²SCAN+rVV10, with no atom moved, and made its orbitals self-consistent in the dielectric-dependent hybrid DD-RSH-CAM. Here its share of exact exchange falls from 100% at short range to 10.8% at long range, and the rest is PBE's. The share is half way down when two electrons are 0.41 Å apart.", "The share at long range is the inverse of the electronic permittivity, which by perturbation theory in r²SCAN is 9.25, the mean of the principal values 7.47, 8.94 and 11.33. One share is a rough description of screening that differs so much by direction.", "The inverse range, μ = 1.17 Å⁻¹, is fitted to the screening, as calculated at 1668 wavevectors in the random-phase approximation on r²SCAN's bands.", "Band gap in DD-RSH-CAM, with spin–orbit coupling: 1.61 eV, indirect, from a point near k = (0.01, 0, 0.42) to Γ. At their nearest, the two edges' k-points lie 0.25 Å⁻¹ apart. The least direct gap is 1.63 eV, at a point near k = (0.28, 0, 0.36). Without the coupling the band gap is 2.29 eV. The change that the coupling makes was found on a coarser k-mesh. Here k is in the reciprocal axes of the conventional cell."]}, "run_times": {"this_calculation": ["r²SCAN DFPT permittivity and Born charges with their ground state (12 atoms, 40 k-points, further k-points of its own for the field's response): 65 s on 16 vCPUs (AMD EPYC).", "RPA@r²SCAN dielectric matrix at one q-point with its ground state (12 atoms, 2 k-points, 1,653 empty bands, 150 eV screening cutoff): 71 s on 16 vCPUs (Intel Xeon).", "DD-RSH-CAM single point, 2 runs (12 atoms): 40 s (8 k-points) and 2.5 min (32 k-points) on 16 vCPUs (Intel Xeon).", "DD-RSH-CAM's screened stand-in single point with band energies, 2 runs (12 atoms): 2.0 min (8 k-points, bands at 7 k-points) and 3.0 min (32 k-points, bands at 4 k-points) on 16 vCPUs (Intel Xeon).", "r²SCAN+SOC single point with band energies (12 atoms, 16 k-points, with a search for the band edges over many further k-points): 15 s on 16 vCPUs (Intel Xeon).", "DD-RSH-CAM+SOC single point (12 atoms, 8 k-points): 6.1 min on 16 vCPUs (Intel Xeon).", "DD-RSH-CAM's screened stand-in+SOC single point with band energies (12 atoms, 8 k-points, bands at 3 k-points): 9.6 min on 32 vCPUs (Intel Xeon).", "Together these used 9.6 vCPU-hours."]}}